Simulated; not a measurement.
{"formula": "SrMgPdAg", "space_group": "R3m", "property": "electric field gradients and quadrupole couplings", "method": {"name": "r²SCAN", "program": "our DFT code", "known_error": "In our tests on 74 crystals, 83 quadrupole couplings of various elements lay typically 10% from the measured ones, and within 25% four times in five, though small ones can be far off."}, "notes": ["The gradients are for atoms at rest. Vzz is the tensor's principal value of largest size. A coupling is the size of eQVzz/h, for the isotope's tabulated quadrupole moment Q (Stone, IAEA, INDC(NDS)-0833, 2021).", "The gradient at Pd is what is left of large parts that cancel. In our repeats of gradients over 0.3 × 10²¹ V/m² that passed our other checks, our DFT code's and VASP's sizes differed by over a quarter at 3 of 36 sites of Pd and 12 of 55 of Pt."], "caution": "Some of these results are doubtful; see the notes after them.", "structure": {"cell": {"a": 4.631, "c": 15.899}, "sites": [["Sr", "3a", 0, 0, 0], ["Mg", "3a", 0, 0, 0.4907], ["Pd", "3a", 0, 0, 0.8023], ["Ag", "3a", 0, 0, 0.2017]], "relaxed_in": "r²SCAN", "starting_structure": "a calculated one from the Alexandria database"}, "values": {"sites": {"Sr": {"Vzz_1e21_V_per_m2": -5.16, "asymmetry": 0.0, "isotope": "87Sr", "quadrupole_coupling_size_MHz": 38.0, "highest_NQR_line_MHz": 6.34}, "Mg": {"Vzz_1e21_V_per_m2": 2.38, "asymmetry": 0.0, "Vzz_axis": "along c", "isotope": "25Mg", "quadrupole_coupling_size_MHz": 11.5, "highest_NQR_line_MHz": 3.44}, "Pd": {"Vzz_1e21_V_per_m2": 4.49, "asymmetry": 0.0, "isotope": "105Pd", "quadrupole_coupling_size_MHz": 71.7, "highest_NQR_line_MHz": 21.5}, "Ag": {"Vzz_1e21_V_per_m2": 8.15, "asymmetry": 0.0}}}, "ground_state": {"method": "r²SCAN", "program": "our DFT code", "energy_above_hull_meV_per_atom": 68, "magnetic_order": "none"}, "notes_on_the_results": {"notes": ["At Sr, Pd and Ag, a coarser mesh of k-points may change the gradient by up to a quarter, or by 0.04 × 10²¹ V/m² where it is small."]}, "run_times": {"this_property": ["Our DFT code, r²SCAN single point with electric field gradients, 2 runs (4 atoms): 19 s (5,324 k-points) and 26 s (12,348 k-points) on 16 vCPUs."]}}